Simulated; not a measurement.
{"material": "P4/mmm TaRu(101) on P6₃/mmc Cr₂AlC(10-10)", "family": "joints between two conductors", "design": {"substrate": "Cr2AlC", "film": "TaRu", "fit": 1}, "method": "One abrupt interface between two stoichiometric slabs in vacuum, at 0 K, with the film strained to the substrate. Indices are on the axes of each space group's standard setting. Each crystal was relaxed beforehand in r²SCAN+rVV10 in VASP. The learned potential PET-MAD ranked its faces and endings, and with D3 chose the arrangement, and but for magnetic metals and some other magnets set the film's thinning and inner displacements and each slab's far face, which DFT holds as they are. r²SCAN+rVV10 in our DFT code (PAW, 480 eV, dipole correction) relaxed up to 6 Å on each side of the interface, and the same atoms of each slab alone, for up to three pairs of endings. The values are those of the pair with the highest work of separation less the cost of its two cuts, which is the potential's less what the bare slabs gain in DFT.", "check_against_measurements": {"summary": "The works were compared with published values for 30 pairs. The 6 pairs of solid elements, whose values rest on estimated surface energies, were 0.27 J/m² off (root mean square), but the 24 of a metal on a carbide, nitride or boride, mostly measured as liquid drops and then raised by 28% (the median by which the solid metals' calculated surface energies exceed their liquids' measured surface tensions), were 1.3 J/m² too high on average, and their differences hardly beat predicting none (1.15 against 1.26 J/m²). The work functions of 41 faces, nearly all of elements, were 0.31 eV off, and 0.11 eV too low on average. Works between other compounds, and the distance, are unchecked. About a fifth of the library was added after this comparison: most of its magnets, ordered alloys and semimetals, every crystal of over 24 atoms, and those with Pr, Nd or a noble gas.", "properties": {"work of separation": {"bar": "missed, with an error in a change of 1.18 J/m², against a bar of 0.45 and 1.44 for predicting no change", "least_change_taken_as_resolved": "1.45 J/m²"}, "contact potential": {"bar": "missed, with an error in a change of 0.41 eV, against a bar of 0.30 and 0.82 for predicting no change", "least_change_taken_as_resolved": "0.45 eV"}}}, "warnings": ["Cr₂AlC is taken to have no magnetic order, and so has no spin here, whether or not r²SCAN would give it a moment.", "Nothing tests how far the two crystals would react in time, or whether this interface could be grown. Other faces, endings or oxygen contents can give very different values."], "substrate": {"formula": "Cr2AlC", "space_group": "P6_3/mmc", "lattice_lengths_A": [2.824, 2.824, 12.603], "face": "(10-10)", "cells_in_the_ending": 1, "outer_planes_before_relaxing": "Al, Cr₂ at 0.8 Å, C₂ at 1.6 Å, Cr₂Al at 2.4 Å", "on_the_relaxed_bare_face": "each element's outermost atom lies at a depth of 0.0 Å for Al, 1.0 Å for Cr and 1.4 Å for C", "bare_work_function_eV": 4.44}, "film": {"formula": "TaRu", "space_group": "P4/mmm", "lattice_lengths_A": [3.042, 3.042, 3.378], "face": "(101)", "cells_in_the_ending": 1, "outer_planes_before_relaxing": "TaRu, TaRu at 2.3 Å", "on_the_relaxed_bare_face": "each element's outermost atom lies at a depth of 0.0 Å for Ta and 0.2 Å for Ru", "note": "The lattice lengths are the unstrained crystal's, and the bare levels the strained film's.", "bare_work_function_eV": 4.61}, "fit": "5 cells of TaRu(101) on 2 of Cr₂AlC(10-10), with [11-1] along [1-210], in 71.2 Å² and 140 atoms; the film is strained by +3.5% and −0.6% in the plane and −1.3% along its normal", "values": {"work_of_separation_J_per_m2": 3.26, "shortest_distance_across_A": 2.1, "contact_potential_eV": 0.17}, "standard_errors": {}, "definitions": {"work_of_separation_J_per_m2": "The energy to part the interface into two relaxed slabs, with the film still strained.", "shortest_distance_across_A": "The shortest distance between an atom of the substrate and one of the film.", "contact_potential_eV": "The film's work function less the substrate's, on the bare faces that join."}, "search": ["the learned potential PET-MAD, with D3's dispersion, relaxed 32 placings, and has a work of separation of 3.59 J/m² for this one", "Cr₂AlC ends, before relaxing and in one cell of its face, in Al, Cr₂ at 0.8 Å, C₂ at 1.6 Å, Cr₂Al at 2.4 Å", "TaRu ends, before relaxing and in one cell of its face, in TaRu, TaRu at 2.3 Å"], "other_endings": [], "bonding": "shortest distance across 2.10 Å (Ru–C, the film's atom first); contacts within 1.17 times their covalent radii and 0.7 Å of both atoms' shortest: Ru–C 2.8 per nm² at 2.10–2.20 Å, Ta–C 5.6 per nm² at 2.29–2.51 Å, Ru–Al 4.2 per nm² at 2.45–2.59 Å, Ta–Cr 11.2 per nm² at 2.55–3.40 Å, Ta–Al 4.2 per nm² at 2.60–2.67 Å, Ru–Cr 7.0 per nm² at 2.63–2.94 Å", "structure": {"cell_A": [[-5.648, 0.0, 0.0], [-2.824, -12.603, 0.0], [0.0, 0.0, 38.4]], "symbols": "Al Cr Cr C C Cr Cr Al Cr Cr Al C C Cr Cr Al Cr Cr Al C C Cr Cr Al Cr Cr Al C C Cr Cr Al Cr Cr Al C C Cr Cr Al Al Cr Cr C C Cr Cr Al Cr Cr Al C C Cr Cr Al Cr Cr Al C C Cr Cr Al Cr Cr Al C C Cr Cr Al Cr Cr Al C C Cr Cr Al Ta Ru Ta Ru Ta Ru Ta Ru Ta Ru Ta Ru Ta Ru Ta Ru Ta Ru Ta Ru Ta Ru Ta Ru Ta Ru Ta Ru Ta Ru Ta Ru Ta Ru Ta Ru Ta Ru Ta Ru Ta Ru Ta Ru Ta Ru Ta Ru Ta Ru Ta Ru Ta Ru Ta Ru Ta Ru Ta Ru", "substrate_atoms": 80, "positions_from_the_learned_potential_A": [[-5.65, -3.15, 6.8], [-4.23, -5.19, 7.69], [-4.24, -1.12, 7.69], [-5.65, -12.52, 8.14], [-5.65, -6.39, 8.13], [-4.23, -7.32, 9.09], [-4.24, -11.58, 9.08], [-4.24, -3.15, 9.15], [-5.65, -5.26, 9.87], [-5.64, -1.04, 9.87], [-5.65, -9.45, 9.75], [-4.23, -12.57, 10.69], [-4.24, -6.34, 10.69], [-2.82, -7.4, 11.51], [-2.82, -11.51, 11.51], [-2.82, -3.15, 11.52], [-4.23, -5.24, 12.31], [-4.23, -1.06, 12.31], [-4.24, -9.45, 12.29], [-2.82, 0.0, 13.11], [-5.65, -6.3, 13.11], [-4.24, -7.35, 13.93], [-4.24, -11.55, 13.94], [-4.24, -3.15, 13.95], [-5.64, -5.18, 14.72], [-5.64, -1.11, 14.72], [-5.66, -9.45, 14.59], [-1.42, -0.08, 15.54], [-4.24, -6.22, 15.54], [-2.83, -7.31, 16.32], [-2.81, -11.63, 16.36], [-2.82, -3.17, 16.5], [-4.24, -5.19, 17.19], [-4.11, -1.08, 17.32], [-4.2, -9.44, 16.75], [-2.7, -0.36, 18.78], [-5.66, -6.16, 18.12], [-4.27, -7.42, 18.49], [-4.21, -11.48, 18.38], [-5.64, -9.44, 18.82], [-2.82, -3.15, 6.8], [-1.41, -5.19, 7.69], [-1.41, -1.12, 7.69], [-2.82, -12.52, 8.14], [-2.82, -6.39, 8.13], [-7.06, -7.32, 9.09], [-7.06, -11.58, 9.08], [-1.41, -3.15, 9.15], [-2.82, -5.26, 9.87], [-2.82, -1.04, 9.87], [-2.82, -9.45, 9.75], [-7.06, -12.57, 10.69], [-7.06, -6.34, 10.69], [-5.65, -7.4, 11.51], [-5.65, -11.51, 11.51], [-5.65, -3.15, 11.52], [-1.41, -5.24, 12.31], [-1.41, -1.06, 12.31], [-7.06, -9.45, 12.29], [-5.65, 0.0, 13.11], [-2.82, -6.3, 13.11], [-7.06, -7.35, 13.93], [-7.06, -11.56, 13.95], [-1.41, -3.15, 13.95], [-2.83, -5.18, 14.72], [-2.83, -1.11, 14.74], [-2.82, -9.46, 14.57], [-4.23, -0.11, 15.58], [-1.41, -6.21, 15.55], [-5.64, -7.31, 16.32], [-5.66, -11.54, 16.3], [-5.64, -3.12, 16.58], [-1.41, -5.2, 17.17], [-1.52, -1.05, 17.19], [-7.1, -9.46, 16.78], [-5.66, -0.18, 18.06], [-2.83, -6.23, 18.02], [-7.05, -7.43, 18.46], [-6.99, -11.57, 18.5], [-2.9, -9.48, 18.96], [-1.66, -5.21, 31.6], [-4.49, -5.2, 31.43], [-5.33, -3.94, 29.42], [-6.47, -6.46, 29.38], [-1.59, -5.16, 27.15], [-4.42, -5.16, 27.15], [-5.28, -3.85, 24.69], [-6.46, -6.38, 25.07], [-1.21, -4.91, 22.51], [-3.92, -4.83, 22.45], [-4.74, -3.58, 20.03], [-5.64, -5.99, 20.34], [-5.62, -7.73, 31.6], [-2.79, -7.73, 31.43], [-3.63, -6.46, 29.42], [-4.77, -8.98, 29.38], [-5.55, -7.68, 27.15], [-2.72, -7.68, 27.15], [-3.59, -6.23, 24.89], [-4.56, -8.82, 25.0], [-5.32, -7.22, 22.77], [-2.55, -7.49, 22.93], [-2.91, -6.05, 20.24], [-4.36, -8.62, 20.89], [-3.92, -10.25, 31.6], [-6.75, -10.25, 31.43], [-7.59, -8.98, 29.42], [-3.08, -11.5, 29.38], [-3.85, -10.2, 27.15], [-6.68, -10.2, 27.15], [-7.36, -8.88, 25.0], [-2.79, -11.39, 24.95], [-3.57, -10.02, 22.84], [-6.32, -10.04, 22.9], [-7.08, -8.47, 20.86], [-2.59, -11.14, 20.8], [-5.05, -0.17, 31.6], [-2.23, -0.16, 31.43], [-5.89, -11.5, 29.42], [-4.21, -1.42, 29.38], [-4.98, -0.12, 27.15], [-2.16, -0.12, 27.15], [-5.59, -11.52, 24.94], [-4.09, -1.39, 24.99], [-4.56, -0.04, 22.7], [-4.46, -12.59, 22.63], [-5.41, -11.3, 20.6], [-3.72, -1.15, 20.43], [-3.36, -2.69, 31.6], [-6.18, -2.68, 31.43], [-1.37, -1.42, 29.42], [-2.51, -3.94, 29.38], [-3.29, -2.64, 27.15], [-6.11, -2.64, 27.15], [-1.18, -1.41, 24.82], [-2.46, -3.87, 25.01], [-2.76, -2.46, 22.52], [-5.56, -2.41, 22.39], [-0.82, -1.06, 19.96], [-1.86, -3.52, 20.4]], "relaxed_positions_A": [[-5.65, -3.15, 6.8], [-4.23, -5.19, 7.69], [-4.24, -1.12, 7.69], [-5.65, -12.52, 8.14], [-5.65, -6.39, 8.13], [-4.23, -7.32, 9.09], [-4.24, -11.58, 9.08], [-4.24, -3.15, 9.15], [-5.65, -5.26, 9.87], [-5.64, -1.04, 9.87], [-5.65, -9.45, 9.75], [-4.23, -12.57, 10.69], [-4.24, -6.34, 10.69], [-2.82, -7.4, 11.51], [-2.82, -11.51, 11.51], [-2.82, -3.15, 11.52], [-4.23, -5.24, 12.31], [-4.23, -1.06, 12.31], [-4.24, -9.45, 12.29], [-2.82, 0.0, 13.11], [-5.65, -6.3, 13.11], [-4.24, -7.34, 13.95], [-4.23, -11.57, 13.96], [-4.24, -3.15, 13.97], [-5.65, -5.19, 14.74], [-5.65, -1.12, 14.72], [-5.66, -9.46, 14.6], [-1.42, -0.09, 15.57], [-4.24, -6.21, 15.58], [-2.83, -7.29, 16.34], [-2.81, -11.67, 16.39], [-2.83, -3.19, 16.56], [-4.26, -5.23, 17.26], [-4.08, -1.03, 17.32], [-4.2, -9.45, 16.77], [-2.72, -0.37, 18.82], [-5.67, -6.24, 18.12], [-4.25, -7.46, 18.53], [-4.23, -11.48, 18.44], [-5.65, -9.44, 18.88], [-2.82, -3.15, 6.8], [-1.41, -5.19, 7.69], [-1.41, -1.12, 7.69], [-2.82, -12.52, 8.14], [-2.82, -6.39, 8.13], [-7.06, -7.32, 9.09], [-7.06, -11.58, 9.08], [-1.41, -3.15, 9.15], [-2.82, -5.26, 9.87], [-2.82, -1.04, 9.87], [-2.82, -9.45, 9.75], [-7.06, -12.57, 10.69], [-7.06, -6.34, 10.69], [-5.65, -7.4, 11.51], [-5.65, -11.51, 11.51], [-5.65, -3.15, 11.52], [-1.41, -5.24, 12.31], [-1.41, -1.06, 12.31], [-7.06, -9.45, 12.29], [-5.65, 0.0, 13.11], [-2.82, -6.3, 13.11], [-7.06, -7.34, 13.95], [-7.06, -11.57, 13.96], [-1.41, -3.15, 13.97], [-2.83, -5.2, 14.73], [-2.82, -1.11, 14.74], [-2.82, -9.45, 14.58], [-4.23, -0.11, 15.58], [-1.41, -6.22, 15.57], [-5.64, -7.32, 16.34], [-5.66, -11.59, 16.33], [-5.65, -3.13, 16.67], [-1.42, -5.23, 17.24], [-1.53, -1.05, 17.28], [-7.11, -9.47, 16.8], [-5.65, -0.17, 18.07], [-2.84, -6.24, 18.08], [-7.08, -7.46, 18.53], [-7.0, -11.57, 18.55], [-2.89, -9.49, 19.01], [-1.59, -5.16, 31.66], [-4.42, -5.15, 31.49], [-5.26, -3.89, 29.48], [-6.4, -6.41, 29.44], [-1.53, -5.11, 27.21], [-4.35, -5.11, 27.21], [-5.25, -3.79, 24.77], [-6.43, -6.34, 25.13], [-1.18, -4.9, 22.61], [-3.96, -4.81, 22.51], [-4.75, -3.57, 20.18], [-5.63, -5.95, 20.3], [-5.55, -7.68, 31.66], [-2.73, -7.67, 31.49], [-3.56, -6.41, 29.48], [-4.7, -8.93, 29.44], [-5.48, -7.63, 27.21], [-2.66, -7.63, 27.21], [-3.56, -6.19, 24.93], [-4.54, -8.81, 25.08], [-5.31, -7.19, 22.83], [-2.55, -7.49, 22.98], [-2.91, -6.06, 20.37], [-4.38, -8.65, 20.96], [-3.85, -10.2, 31.66], [-6.68, -10.19, 31.49], [-7.52, -8.93, 29.48], [-3.01, -11.45, 29.44], [-3.79, -10.15, 27.21], [-6.61, -10.15, 27.21], [-7.34, -8.84, 25.04], [-2.76, -11.35, 25.03], [-3.58, -10.01, 22.91], [-6.35, -10.05, 22.99], [-7.07, -8.47, 20.93], [-2.57, -11.1, 20.84], [-4.98, -0.11, 31.66], [-2.16, -0.11, 31.49], [-5.82, -11.45, 29.48], [-4.14, -1.37, 29.44], [-4.92, -0.06, 27.21], [-2.09, -0.06, 27.21], [-5.57, -11.54, 24.97], [-4.07, -1.34, 25.08], [-4.53, -0.04, 22.75], [-4.37, -12.55, 22.67], [-5.42, -11.3, 20.69], [-3.74, -1.16, 20.47], [-3.29, -2.63, 31.66], [-6.12, -2.63, 31.49], [-1.31, -1.37, 29.48], [-2.44, -3.89, 29.44], [-3.22, -2.58, 27.21], [-6.04, -2.58, 27.21], [-1.16, -1.4, 24.88], [-2.44, -3.83, 25.1], [-2.72, -2.46, 22.62], [-5.56, -2.39, 22.44], [-0.82, -1.03, 20.04], [-1.9, -3.53, 20.42]], "largest_force_eV_per_A": 0.049}, "run_times": ["structure search with the learned potential PET-MAD and D3 (140 atoms): 269 s on 16 vCPUs (AMD EPYC).", "r²SCAN+rVV10 relaxation of a slab in our DFT code, 3 runs (60 to 140 atoms): 101 to 522 s each on 16 vCPUs (AMD EPYC, Intel Xeon).", "r²SCAN+rVV10 single point of a slab in our DFT code, 3 runs (60 to 140 atoms): 88 to 349 s each on 16 vCPUs (AMD EPYC)."]}